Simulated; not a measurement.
{"formula": "KIn2NpCl6", "space_group": "R3", "property": "magnetic ground state among collinear orders", "method": {"name": "r²SCAN+rVV10", "program": "dft", "known_error": "On compounds of Ce, Yb and the actinides in our tests, it told rightly whether a magnet has a net moment or is an antiferromagnet in 29 of 41, and gave moments to 30 of 43 that have no magnetic order."}, "notes": ["The moments are spins alone, and a site's is that within a sphere whose radius is about 0.4 of its atom's shortest bond.", "The values with spin–orbit coupling rest on a further run, with no atom moved and the spins started along c. All the others leave it out. A small change in an actinide's spin doesn't show that the coupling matters little.", "A partly filled 5f shell has several states in r²SCAN, and a calculation can end in one that is up to 0.1 eV per atom above the lowest, with another gap and another ranking of the magnetic orders.", "The moments on neptunium are the spins alone, without the orbital moment, which opposes the spin and is usually as large or larger. The real moments on neptunium, and their order, may be quite different, or they may vanish.", "r²SCAN puts the filled 5f levels of neptunium too high and the empty ones too low, so the real gap may be much wider than r²SCAN's, as it was by 1.5 to 2 eV in our tests of three dioxides."], "caution": "Some of these results are doubtful; see the notes after them.", "structure": {"cell": {"a": 7.919, "c": 17.476}, "sites": [["K", "3a", 0, 0, 0], ["In", "3a", 0, 0, 0.2396], ["In", "3a", 0, 0, 0.7525], ["Np", "3a", 0, 0, 0.5205], ["Cl", "9b", 0.0075, 0.2614, 0.6277], ["Cl", "9b", 0.0752, 0.7442, 0.1152]], "relaxed_in": "r²SCAN+rVV10", "starting_structure": "a calculated one from the Alexandria database"}, "values": {"magnetic_order": "ferromagnetic", "kind_of_order_is_decided_in_this_method": false, "net_moment_μB_per_formula_unit": 4.0, "magnetisation_T": 0.15, "site_moments_μB": {"Np": 3.67}, "with_spin_orbit": {"sizes_of_spin_moments_μB": {"Np": 3.54}, "net_spin_moment_μB_per_formula_unit": 3.88}, "without_it_on_the_same_k_points": {"sizes_of_spin_moments_μB": {"Np": 3.67}, "net_spin_moment_μB_per_formula_unit": 4.0}, "list_of_orders": [{"order": "parallel spins", "energy_meV_per_magnetic_atom": 0}, {"order": "spins opposed in 1/3 of the Np–Np pairs at 7.41 Å", "energy_meV_per_magnetic_atom": 0.2}, {"order": "spins opposed in 2/3 of the Np–Np pairs at 7.41 Å", "energy_meV_per_magnetic_atom": 0.3}, {"order": "spins opposed in all of the Np–Np pairs at 7.41 Å", "energy_meV_per_magnetic_atom": 0.3}]}, "ground_state": {"method": "r²SCAN+rVV10", "program": "dft", "energy_above_hull_meV_per_atom": 80}, "notes_on_the_results": {"notes": ["By their coarse meshes of k-points, the list's energies can be several meV off.", "The crystal's relaxation moved far from the starting structure.", "The magnetic order is undecided, since the lowest states are too close to rank with confidence. One of them has opposed spins and no net moment, and the values are for another. The spins lie 7.4 Å or more apart and hardly couple, so they would be paramagnetic at all but the lowest temperatures.", "This is the lowest state found from eight collinear starts. The list's distances and energies, per Np, are from rougher runs with fewer k-points, on the structure relaxed from parallel spins. With the full k-points, and relaxed only where that promised a gain, the best other state lies 0.1 meV per Np higher."]}}